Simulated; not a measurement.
{"formula": "Na4PuO5", "space_group": "I4/m", "property": "effective masses", "method": {"name": "r²SCAN without spin–orbit coupling or phonons, as the bare bands' conductivity masses, averaged over each edge's carriers at 300 K", "program": "The DFT code and BoltzTraP2 26.3.1"}, "notes": ["A carrier's mass is the harmonic mean over directions.", "The distance to the next band is the least at one k-point, among the states within 0.1 eV of the edge.", "The masses are averaged over magnetic domains.", "The moments are held in their order, which a real crystal may have lost at 300 K. Another order, even of nearly the same energy, can halve or double a heavy mass.", "Values are capped at 50 mₑ. A heavier mass is only rough, and the interpolation's noise can make it far too light.", "In reality an actinide's 5f bands are much changed by spin–orbit coupling and by correlation, which are left out, so the figures for any edge that is made of them are only a rough guide.", "The remaining notes are on the crystal's structure and ground state.", "A partly filled 5f shell has several states in r²SCAN, and a calculation can end in one that is up to 0.1 eV per atom above the lowest, with another gap and another ranking of the magnetic orders.", "r²SCAN puts the filled 5f levels of plutonium too high and the empty ones too low, so the real gap may be much wider than r²SCAN's, as it was by 1.5 to 2 eV in our tests of three dioxides.", "With spin–orbit coupling a gap in r²SCAN is usually too narrow, so it needn't be nearer the real one than the gap without.", "r²SCAN can choose the wrong magnetic order, or give one to a crystal that really has none."], "caution": "Some of these results are doubtful; see the notes after them.", "values": {"electron_mass_mₑ": 14, "electron_masses_by_direction_mₑ": {"in the ab plane": "over 50", "along c": 5.5}, "electron_density_of_states_mass_mₑ": 14, "effective_density_of_conduction_states_at_300_K_per_cm3": 1.4e+21, "distance_to_the_next_conduction_band_of_its_spin_eV": 0.13, "hole_mass_mₑ": "over 50", "hole_masses_by_direction_mₑ": {"in the ab plane": "over 50", "along c": "over 50"}, "hole_density_of_states_mass_mₑ": 29, "effective_density_of_valence_states_at_300_K_per_cm3": 3.8e+21, "distance_to_the_next_valence_band_of_its_spin_eV": 0.75}, "structure": {"cell": {"a": 7.44, "c": 4.634}, "sites": [["Na", "8h", 0.1991, 0.4027, 0], ["Pu", "2a", 0, 0, 0], ["O", "2b", 0, 0, 0.5], ["O", "8h", 0.0781, 0.7434, 0]], "relaxed_in": "r²SCAN", "starting_structure": "a calculated one, made by putting other elements into a structure from the Materials Project or the Crystallography Open Database and relaxing it with the learned potential PET-OMat"}, "ground_state": {"method": "r²SCAN", "program": "dft", "energy_above_hull_meV_per_atom": 1, "magnetic_order": "antiferromagnetic"}, "notes_on_the_results": {"notes": ["Electrons: 57 mₑ in the ab plane and 5.50 along c, with a harmonic mean of 13.8. Their density-of-states mass, with all bands and valleys, is 14.5 mₑ. At the edge's own wavevector, the next band of its spin lies 0.27 eV higher. Among the states within 0.1 eV of the edge, that vertical distance falls to about 0.13 eV.", "Holes: 150 mₑ in the ab plane and 63 along c, with a harmonic mean of 100. Their density-of-states mass, with all bands and valleys, is 28.6 mₑ. At the edge's own wavevector, the next band of its spin lies 0.89 eV lower. Among the states within 0.1 eV of the edge, that vertical distance falls to about 0.75 eV.", "The gap of these bands, 1.05 eV, is well under HSE06's, 2.85, so their edges may be other states than the real ones, or have other shapes.", "The magnetic cell is twice as large as the crystal's primitive cell. That folds the bands, so the next band can be the same one, brought from another wavevector.", "The remaining notes are on the crystal's structure and ground state.", "The ground state's moments on plutonium are the spins alone, without the orbital moments that spin–orbit coupling brings. The real moments on plutonium, and their order, may be quite different, or they may vanish.", "In its magnetic order, a distortion strains the crystal by up to 0.3% and shifts atoms by up to 0.01 Å, which is averaged out in the structure that is given."], "on_the_method": {"known_error": "We have no test on magnets or on bands as narrow as its electrons' and holes', whose masses depend strongly on the functional, and whose real carriers often hop as small polarons."}}, "run_times": {"this_property": ["r²SCAN single point with band energies, 5 runs (20 atoms, 180 k-points, spin-polarised): from 35 s (bands at 1 k-point) to 2.7 min (bands at 304 k-points) on 16 vCPUs, summing to 8.2 min.", "BoltzTraP2, band interpolation and Boltzmann transport (20 atoms, 8 bands, 387 irreducible k-points): 5 s on 4 vCPUs (AMD EPYC).", "Together these used 2.2 vCPU-hours."]}}